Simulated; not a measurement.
{"formula": "LaNiGe2", "space_group": "Cmcm", "property": "relaxed structure and formation energy", "method": {"name": "r²SCAN", "program": "dft", "known_error": "On alloys and other crystals with few anions or none in our tests, it missed measured formation enthalpies by 0.05 eV per atom and volumes by 1.5% on average."}, "notes": ["A learned potential took the relaxation's first steps, and DFT finished it. No distortion of lower symmetry was looked for, except any that an order of spins or orbitals brings, so the crystal may be unstable against one.", "The hull is built from a list of measured and predicted phases of these elements, in the same method. Most of those were relaxed by a learned potential and then loosely by DFT, which in a few left the potential's cell as it was.", "In our tests the cohesive energies of 22 transition metals missed by 0.4 eV per atom on average, and a compound carries its elements' errors in proportion.", "The states at the Fermi level are averaged over about 0.1 eV.", "A label such as Ge1 counts that element's sites, in the structure's order.", "The formation energy is relative to double hcp La, ferromagnetic fcc Ni and diamond Ge."], "values": {"formation_energy_eV_per_atom": -0.81, "energy_above_hull_meV_per_atom": 0, "cohesive_energy_eV_per_atom": 4.9, "band_gap_eV": 0.0, "states_at_fermi_level_per_eV_per_atom": 0.45, "unenhanced_sommerfeld_coefficient_mJ_per_K2_per_mol_of_atoms": 1.06, "density_g_per_cm3": 7.36, "volume_Å3_per_atom": 19.33, "magnetic_order": "none", "dimensions_of_bonding": 3, "is_polar": false, "nearest_neighbours_Å": {"Ni–Ge": 2.36, "La–Ge": 3.19}, "neighbours": {"La": "10 Ge (2 at 3.19, 6 at 3.22 and 2 at 3.36 Å) and 4 Ni at 3.28 Å", "Ni": "5 Ge (1 at 2.36, 2 at 2.40 and 2 at 2.44 Å) and 4 La at 3.28 Å", "Ge1": "1 Ni at 2.36 Å, 2 Ge at 2.58 Å and 6 La (4 at 3.22 and 2 at 3.36 Å)", "Ge2": "4 Ni (2 at 2.40 and 2 at 2.44 Å), 4 Ge at 3.03 Å and 4 La (2 at 3.19 and 2 at 3.22 Å)"}, "shortest_distances_of_other_pairs_Å": {"Ni–Ni": 3.77}, "lowest_mixture_of_other_formulas": [{"formula": "La4Ni3Ge8", "space_group": "Pmm2", "share_of_atoms": 0.75, "formation_energy_eV_per_atom": -0.783, "structure_is_by_analogy": true}, {"formula": "LaNi2Ge2", "space_group": "I4/mmm", "share_of_atoms": 0.25, "formation_energy_eV_per_atom": -0.701, "structure_is_from": "the Materials Project"}], "energy_above_that_mixture_meV_per_atom": -47}, "structure": {"cell": {"a": 4.329, "b": 16.856, "c": 4.238}, "sites": [["La", "4c", 0, 0.1089, 0.25], ["Ni", "4c", 0, 0.3168, 0.25], ["Ge", "4c", 0, 0.4566, 0.25], ["Ge", "4c", 0, 0.75, 0.25]], "relaxed_in": "r²SCAN", "before_relaxation": {"source": "a calculated one from the Materials Project", "space_group": "Cmcm", "cell": {"a": 4.322, "b": 16.89, "c": 4.231}, "sites": [["La", "4c", 0, 0.109, 0.25], ["Ni", "4c", 0, 0.3172, 0.25], ["Ge", "4c", 0, 0.4566, 0.25], ["Ge", "4c", 0, 0.75, 0.25]]}}, "notes_on_the_results": {"notes": ["Learned potentials relaxed some other structures of this formula and put them higher, and DFT didn't calculate them. The nearest is in space group Immm, and is estimated to lie about 95 meV per atom higher.", "The relaxed crystal is itself among the listed phases, one from the Materials Project, and the Materials Project or the COD lists a sample in its space group.", "No lower state came from starting with parallel or opposed spins."]}, "run_times": {"relaxation_and_ground_state": ["r²SCAN single point, 8 runs: from 10 s (8 atoms, 224 k-points, light settings) to 2.5 min (16 atoms, 144 k-points, spin-polarised, light settings) on 4 vCPUs, summing to 7.6 min.", "r²SCAN single point, 2 runs (spin-polarised, light settings): 16 s (16 atoms, 144 k-points) and 25 s (8 atoms, 224 k-points) on 16 vCPUs.", "r²SCAN single point, 2 runs: 3 s (8 atoms, 540 k-points) and 13 s (16 atoms, 144 k-points, spin-polarised, light settings) on one H100 GPU.", "r²SCAN relaxation (8 atoms, 280 k-points, 6 steps): 2.4 min on 4 vCPUs (Intel Xeon Platinum 8488C).", "r²SCAN single point with band energies (8 atoms, 270 k-points, bands at 262 k-points): 8 s on 16 vCPUs (AMD EPYC).", "Together these used 53 vCPU-minutes and 16 s of an H100."]}}